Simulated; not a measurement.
{"formula": "YSc2IO8", "space_group": "Cmmm", "property": "electric field gradients and quadrupole couplings", "method": {"name": "r²SCAN", "program": "dft", "known_error": "In our tests on 74 crystals, 83 quadrupole couplings of various elements lay typically 10% from the measured ones, and within 25% four times in five, though small ones can be far off."}, "notes": ["The gradients are for atoms at rest. Vzz is the tensor's principal value of largest size. A coupling is the size of eQVzz/h, for the isotope's tabulated quadrupole moment Q (Stone, IAEA, INDC(NDS)-0833, 2021). A site's number counts its element's sites in the structure's order.", "Spin–orbit coupling is left out, which can move the gradients at and beside I. In our tests it moved some heavy elements' by next to nothing, and Bi's in Bi₂Se₃ by over half.", "The remaining notes are on the crystal's structure and ground state.", "The gap in r²SCAN is typically 20 to 30% too narrow, by our tests."], "structure": {"cell": {"a": 6.773, "b": 6.788, "c": 6.555}, "sites": [["Y", "2a", 0, 0, 0], ["Sc", "4l", 0, 0.5, 0.2424], ["I", "2d", 0, 0, 0.5], ["O", "4i", 0, 0.3177, 0], ["O", "4j", 0, 0.2773, 0.5], ["O", "8o", 0.1895, 0, 0.2899]], "relaxed_in": "r²SCAN", "starting_structure": "a calculated one from the Alexandria database"}, "values": {"sites": {"Y": {"Vzz_1e21_V_per_m2": 19.2, "asymmetry": 0.55}, "Sc": {"Vzz_1e21_V_per_m2": -2.36, "asymmetry": 0.1, "isotope": "45Sc", "quadrupole_coupling_size_MHz": 12.5, "highest_NQR_line_MHz": 2.68}, "I": {"Vzz_1e21_V_per_m2": -4.47, "asymmetry": 0.78, "Vzz_axis": "along b (towards a neighbouring O)", "isotope": "127I", "quadrupole_coupling_size_MHz": 74.4, "highest_NQR_line_MHz": 20.4}, "O1": {"Vzz_1e21_V_per_m2": -2.48, "asymmetry": 0.66, "isotope": "17O", "quadrupole_coupling_size_MHz": 1.54, "highest_NQR_line_MHz": 0.43}, "O2": {"Vzz_1e21_V_per_m2": 16.2, "asymmetry": 0.28, "isotope": "17O", "quadrupole_coupling_size_MHz": 10.1, "highest_NQR_line_MHz": 2.97}, "O3": {"Vzz_1e21_V_per_m2": 14.5, "asymmetry": 0.22, "isotope": "17O", "quadrupole_coupling_size_MHz": 8.97, "highest_NQR_line_MHz": 2.67}}}, "ground_state": {"method": "r²SCAN", "program": "dft", "energy_above_hull_meV_per_atom": 34, "magnetic_order": "none"}, "notes_on_the_results": {"notes": ["By Löwdin's projections, I's p orbital along the axis of Vzz holds 0.82 electrons, and the two across it 0.81 each on average. These counts move charge from anions to cations, so they compare only between sites with like neighbours, and to about 0.03 electron. In our tests an imbalance of under 0.2 electron followed the gradient poorly."]}, "run_times": {"this_property": ["r²SCAN single point with electric field gradients (12 atoms, 256 k-points): 15 s on 4 vCPUs (Intel Xeon).", "r²SCAN single point (12 atoms, 256 k-points): 18 s on 4 vCPUs (Intel Xeon).", "Together these used 2.2 vCPU-minutes."]}}